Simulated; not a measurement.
{"material": "RbIn4", "space_group": "I4/mmm (139)", "method": "Plane-wave PAW DFT in our DFT code, on a perfect, fully ordered crystal, which may really be disordered, or stable only at another pressure or temperature. The main method, r²SCAN, relaxed it at 0 K within its space group, and searched its primitive cell for a lower electronic or magnetic state. Its Fermi surface is in r²SCAN, PBEsol, LAK (the meta-GGA of Lebeda, Aschebrock and Kümmel), HSE06 and r²SCAN with spin–orbit coupling, all from that structure and any moments, with no further search. Spin–orbit coupling is left out unless it's named. The interpolated bands were cut into sheets at a row of energies, for a thermal mean at 295 K, and Chambers's formula was summed over the electrons' semiclassical orbits on them, without magnetic breakdown. Except in any section on phonons, the scattering isn't calculated. Every state is assumed to have either the same mean free path λ or the same relaxation time, whose size then cancels from the weak-field Hall coefficient. In r²SCAN, PBEsol, LAK, HSE06 and r²SCAN with spin–orbit coupling the sheets are the program's coarser ones, since the run with the usual ones failed. The Hall tensors for assumed scattering in r²SCAN, PBEsol, LAK, HSE06 and r²SCAN with spin–orbit coupling, at 295 K, and any bands' parts of them, come instead from further runs, in which our own code summed the weak-field limit of Chambers's formula over the sheets' triangles, with no orbits. Those sheets were cut at the usual accuracy, though in LAK, HSE06 and r²SCAN with spin–orbit coupling without the program's optional refinement.", "definitions": "The Hall tensor R is that of E = (R B) × J, and is negative for electrons. Its mean is a third of its trace. The Hall density is 1/|eR|, from that mean, and counts the carriers only for a single round pocket. ρλ is the resistivity times an equal path, and its mean is that of the mean conductivity. The Hall mobility is the size of the mean R over the mean resistivity, so in an anisotropic metal it mixes directions. It's left out where the anisotropy is extreme, or puts it above the mobility for every choice of axes. The ballistic conductance is per area of the named plane. x lies along a, y in the plane of a and b, and z at right angles to both.", "tests": "Our tests, as shares of a Hall tensor's largest component (or of 0.5e-10 m³/C, if that is more), for assumed scattering: in the main method, finer meshes and sheets moved about 4,000 metals' tensors at 0 K by a median 0.3%, about one in 100 by over 10%, and the worst by 56%. Our own sum over the triangles stands in for the orbits where the usual sheets failed, where ρλ differs over tenfold between directions, or where the tensors at 0 and 295 K lie very far apart. In PBEsol, VASP with BoltzTraP2 repeated 131 cells of up to 8 atoms within a median 2.5% for equal paths and 5% for equal times, though a tenth were over about 20% off, and the worst 73%. The finer settings moved the mean transverse magnetoresistance at 100 T nm by a median 0.3% of itself and up to 20%, where it's over 0.001%. HSE06's k-mesh is twice as coarse as the others', and neither it nor the phonons' meshes were tested.", "lab_check": "Our Hall coefficients missed their lab check, which was fixed beforehand for equal paths. In 15 nonmagnetic compounds at room temperature, two of them silicides and none an aluminide, the main method's differed from the measured ones by a median 59%, with one sign wrong, and 5 of 14 elements' signs were wrong too. For equal times the compounds' differed by 57%, with no sign wrong. With the phonons' own scattering they differed by 39%, with no sign wrong, in the 14 that gave a value. Most of the measurements are of films or were read off figures, and three doubtful ones were left out. Other studies of three of our worst misses, which we looked for only afterwards, differ from those used by up to tenfold and lie nearer to ours, so these figures may overstate our errors up to twofold.", "series": ["Crystals in I4/mmm with 2+2 In and 1 X in the primitive cell: Hall coefficients"], "doubts": ["Some of these results are doubtful; see the notes after them."], "with_the_phonons'_scattering": "Its phonons weren't calculated, so its stability is unchecked too.", "Hall_coefficient_at_295_K_for_assumed_scattering_1e-10_m3_C": {"r²SCAN": {"equal_mean_free_paths": {"field along a": 2.06, "field along c": 3.11, "mean": 2.41}, "equal_relaxation_times": {"field along a": -0.953, "field along c": 2.06, "mean": 0.052}}, "PBEsol": {"equal_mean_free_paths": {"field along a": 4.48, "field along c": 1.64, "mean": 3.54}, "equal_relaxation_times": {"field along a": 2.6, "field along c": 1.42, "mean": 2.2}}, "LAK": {"equal_mean_free_paths": {"field along a": 1.64, "field along c": 4.3, "mean": 2.52}, "equal_relaxation_times": {"field along a": -1.82, "field along c": 2.67, "mean": -0.327}}, "HSE06": {"equal_mean_free_paths": {"field along a": 0.651, "field along c": 3.27, "mean": 1.52}, "equal_relaxation_times": {"field along a": -1.99, "field along c": 2.32, "mean": -0.549}}, "r²SCAN with spin–orbit coupling": {"equal_mean_free_paths": {"field along a": 2.84, "field along c": 3.1, "mean": 2.92}, "equal_relaxation_times": {"field along a": 1.66, "field along c": 1.69, "mean": 1.67}}}, "its_mean_for_equal_paths": {"sign": "All 5 methods with a value have it positive, though they share that assumption.", "range_across_methods_1e-10_m3_C": 2.02, "as_percent_of_their_mean_size": 78.0, "equal_times_give_the_opposite_sign_in": ["LAK", "HSE06"]}, "from_that_mean": {"r²SCAN": {"sign": "as of holes", "Hall_density_1e22_per_cm3": 2.59, "Hall_density_per_atom": 0.805, "Hall_mobility_for_each_nm_of_path_cm2_V_s": 1.08}, "PBEsol": {"sign": "as of holes", "Hall_density_1e22_per_cm3": 1.77, "Hall_density_per_atom": 0.549, "Hall_mobility_for_each_nm_of_path_cm2_V_s": 1.71}, "r²SCAN with spin–orbit coupling": {"sign": "as of holes", "Hall_density_1e22_per_cm3": 2.13, "Hall_density_per_atom": 0.663, "Hall_mobility_for_each_nm_of_path_cm2_V_s": 1.26}}, "by_band_in_r²SCAN_for_equal_paths": {"about": "The bands near the Fermi level, upwards in energy, but for those with next to no part. Two that a screw axis sticks together on a face of the zone count as one.", "bands": [{"percent_of_the_conductivity": 0.0, "part_of_the_mean_Hall_coefficient_1e-10_m3_C": 0.088}, {"percent_of_the_conductivity": 38.4, "part_of_the_mean_Hall_coefficient_1e-10_m3_C": 10.0}, {"percent_of_the_conductivity": 61.6, "part_of_the_mean_Hall_coefficient_1e-10_m3_C": -7.72}]}, "magnetoresistance": {"about": "The rise of the resistivity in a field, in % and to no finer than 0.001, for equal paths. It depends only on the field times the path. A mean is over fields and currents along x, y and z. These values have no lab check.", "transverse_mean": {"r²SCAN": {"100 T nm": 3.6, "1000 T nm": 87.0}, "PBEsol": {"100 T nm": 4.0, "1000 T nm": 90.0}, "LAK": {"100 T nm": 3.3, "1000 T nm": 82.0}, "HSE06": {"100 T nm": 3.4, "1000 T nm": 87.0}, "r²SCAN with spin–orbit coupling": {"100 T nm": 3.2, "1000 T nm": 84.0}}, "longitudinal_mean": {"r²SCAN": {"100 T nm": 1.3, "1000 T nm": 19.0}, "PBEsol": {"100 T nm": 1.4, "1000 T nm": 20.0}, "LAK": {"100 T nm": 1.2, "1000 T nm": 18.0}, "HSE06": {"100 T nm": 1.3, "1000 T nm": 19.0}, "r²SCAN with spin–orbit coupling": {"100 T nm": 1.2, "1000 T nm": 19.0}}, "in_r²SCAN_at_100_T_nm": {"field along x": {"current along x": 0.96, "current along y": 1.5, "current along z": 6.1}, "field along y": {"current along x": 1.5, "current along y": 0.96, "current along z": 6.1}, "field along z": {"current along x": 3.2, "current along y": 3.2, "current along z": 2.0}}}, "Fermi_surface": {"r²SCAN": {"rho_lambda_1e-16_ohm_m2": {"along a": 17.4, "along c": 50.3, "mean": 22.2}, "mean_speed_1e5_m_s": 9.49, "ballistic_conductance_1e15_S_m2": {"(001)": 0.19, "(100)": 0.404, "(110)": 0.379, "(101)": 0.386, "(111)": 0.369}}, "PBEsol": {"rho_lambda_1e-16_ohm_m2": {"along a": 16.9, "along c": 38.0, "mean": 20.7}, "mean_speed_1e5_m_s": 8.82, "ballistic_conductance_1e15_S_m2": {"(001)": 0.227, "(100)": 0.42, "(110)": 0.395, "(101)": 0.406, "(111)": 0.389}}, "LAK": {"rho_lambda_1e-16_ohm_m2": {"along a": 17.4, "along c": 60.9, "mean": 22.9}, "mean_speed_1e5_m_s": 9.65, "ballistic_conductance_1e15_S_m2": {"(001)": 0.172, "(100)": 0.401, "(110)": 0.374, "(101)": 0.381, "(111)": 0.363}}, "HSE06": {"rho_lambda_1e-16_ohm_m2": {"along a": 17.4, "along c": 58.7, "mean": 22.7}, "mean_speed_1e5_m_s": 10.5, "ballistic_conductance_1e15_S_m2": {"(001)": 0.175, "(100)": 0.401, "(110)": 0.378, "(101)": 0.38, "(111)": 0.367}}, "r²SCAN with spin–orbit coupling": {"rho_lambda_1e-16_ohm_m2": {"along a": 17.8, "along c": 58.0, "mean": 23.2}, "mean_speed_1e5_m_s": 9.22, "ballistic_conductance_1e15_S_m2": {"(001)": 0.175, "(100)": 0.394, "(110)": 0.367, "(101)": 0.374, "(111)": 0.357}}}, "at_0_K": {"Hall_coefficient_1e-10_m3_C": {"r²SCAN": {"equal_mean_free_paths": {"field along a": 0.947, "field along c": 3.17, "mean": 1.69}, "equal_relaxation_times": {"field along a": -1.71, "field along c": 2.13, "mean": -0.428}}}, "largest_change_of_a_component_with_finer_meshes_and_sheets_in_r²SCAN": {"equal_mean_free_paths": {"1e-10_m3_C": 0.003, "percent_of_the_largest_component": 0.1}, "equal_relaxation_times": {"1e-10_m3_C": 0.005, "percent_of_the_largest_component": 0.3}}}, "second_code": {"method": "VASP 6.6.1's PBEsol bands on the same structure, interpolated by BoltzTraP2 and summed at 295 K by our own code. That interpolation converges slowly where bands cross, so its values on a coarser mesh are given too.", "Hall_coefficient_1e-10_m3_C_from_3040_distinct_k_points": {"equal_mean_free_paths": {"field along a": 4.84, "field along c": 1.68, "mean": 3.79}, "equal_relaxation_times": {"field along a": 3.42, "field along c": 1.62, "mean": 2.82}}, "Hall_coefficient_1e-10_m3_C_from_1350_distinct_k_points": {"equal_mean_free_paths": {"field along a": 4.96, "field along c": 1.43, "mean": 3.78}, "equal_relaxation_times": {"field along a": 3.37, "field along c": 1.45, "mean": 2.73}}, "largest_difference_from_dft's_PBEsol_as_percent_of_its_largest_component": {"equal_mean_free_paths": 8.0, "equal_relaxation_times": 32.0}}, "copper_calculated_likewise": {"Hall_coefficient_at_295_K_1e-10_m3_C": {"with_the_phonons'_scattering": {"r²SCAN": -0.399, "PBEsol": -0.389, "RPBE": -0.477}, "equal_mean_free_paths": {"r²SCAN": -0.357, "PBEsol": -0.358, "LAK": -0.35, "HSE06": -0.375}, "equal_relaxation_times": {"r²SCAN": -0.452, "PBEsol": -0.453, "LAK": -0.444, "HSE06": -0.472}}, "transverse_magnetoresistance_at_100_T_nm_percent": {"r²SCAN": 0.027, "PBEsol": 0.027, "LAK": 0.027, "HSE06": 0.028}}, "structure_in_r²SCAN": {"conventional_cell": {"lengths_A": [4.9458, 4.9458, 12.7028], "angles_deg": [90.0, 90.0, 90.0]}, "primitive_vectors_A": [[-2.4729, 2.4729, 6.3514], [2.4729, -2.4729, 6.3514], [2.4729, 2.4729, -6.3514]], "fractional_sites": [["Rb", 0.0, 0.0, 0.0], ["In", 0.75, 0.25, 0.5], ["In", 0.25, 0.75, 0.5], ["In", 0.3856, 0.3856, 0.0], ["In", 0.6144, 0.6144, 0.0]]}, "notes_on_the_results": {"doubts": ["For a field along at least one axis, the Hall coefficient's sign depends on the scattering.", "In r²SCAN its bands' parts of the mean Hall coefficient for equal paths nearly cancel, so unequal scattering could change even its sign.", "In r²SCAN its ρλ differs 2.9-fold between directions, so a polycrystal's Hall coefficient can lie far from this mean."]}, "run_times": ["r²SCAN relaxation of the crystal, with a search for lower electronic states, in our DFT code (5 atoms): 414 s on 32 vCPUs (Intel Xeon).", "r²SCAN Fermi sheets at 295 K, with their orbits in a magnetic field, in our DFT code, in which at least one calculation stopped for want of memory: 47 s on 16 vCPUs (AMD EPYC).", "r²SCAN Fermi sheets at 295 K, with their orbits in a magnetic field, in our DFT code (5 atoms): 52 s on 16 vCPUs (Intel Xeon).", "r²SCAN Fermi sheets at 0 K, with their orbits in a magnetic field, in our DFT code, 2 runs (5 atoms): 32 to 82 s each on 16 vCPUs (AMD EPYC 9755, Intel Xeon).", "PBEsol Fermi sheets at 295 K, with their orbits in a magnetic field, in our DFT code, in which at least one calculation stopped for want of memory: 49 s on 16 vCPUs (Intel Xeon).", "PBEsol Fermi sheets at 295 K, with their orbits in a magnetic field, in our DFT code (5 atoms): 98 s on 16 vCPUs (Intel Xeon).", "LAK Fermi sheets at 295 K, with their orbits in a magnetic field, in our DFT code, in which at least one calculation stopped for want of memory: 90 s on 16 vCPUs (AMD EPYC).", "LAK Fermi sheets at 295 K, with their orbits in a magnetic field, in our DFT code (5 atoms): 53 s on 16 vCPUs (AMD EPYC 9755).", "HSE06 Fermi sheets at 295 K, with their orbits in a magnetic field, in our DFT code, in which at least one calculation stopped for want of memory: 62 s on 16 vCPUs (AMD EPYC).", "HSE06 Fermi sheets at 295 K, with their orbits in a magnetic field, in our DFT code (5 atoms): 37 s on 16 vCPUs (Intel Xeon).", "r²SCAN with spin–orbit coupling Fermi sheets at 295 K, with their orbits in a magnetic field, in our DFT code, in which at least one calculation stopped for want of memory: 133 s on 16 vCPUs (Intel Xeon).", "r²SCAN with spin–orbit coupling Fermi sheets at 295 K, with their orbits in a magnetic field, in our DFT code (5 atoms): 58 s on 16 vCPUs (AMD EPYC).", "r²SCAN Fermi sheets at 295 K, for the sum over their triangles, in our DFT code (5 atoms): 208 s on 16 vCPUs (Intel Xeon).", "PBEsol Fermi sheets at 295 K, for the sum over their triangles, in our DFT code, 2 runs (5 atoms): 73 to 261 s each on 16 vCPUs (AMD EPYC, Intel Xeon).", "LAK Fermi sheets at 295 K, for the sum over their triangles, in our DFT code (5 atoms): 24 s on 16 vCPUs (AMD EPYC).", "HSE06 Fermi sheets at 295 K, for the sum over their triangles, in our DFT code (5 atoms): 44 s on 16 vCPUs (AMD EPYC).", "r²SCAN with spin–orbit coupling Fermi sheets at 295 K, for the sum over their triangles, in our DFT code (5 atoms): 75 s on 16 vCPUs (AMD EPYC)."]}